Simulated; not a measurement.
{"formula": "CsRb2Mn3Cl9", "space_group": "R-3m", "property": "magnetic ground state among collinear orders", "method": {"name": "r²SCAN+U+rVV10 (U = 1.7 eV on Mn)", "program": "dft", "known_error": "On oxides and halides with a U in our tests, it told rightly whether a magnet has a net moment or is an antiferromagnet in 158 of 184, missed measured ordered moments by 0.3 μB on average, and gave an order to 10 of 11 that really have none. Its competing phases and elements may have used any of our builds. Put on one zero, their energies agreed within 0.13 meV per atom in nine of ten, but about one magnetic run in fifty ended in another state."}, "notes": ["The moments are spins alone, and a site's is that within a sphere whose radius is about 0.4 of its atom's shortest bond.", "A label such as Mn1 counts that element's sites, in the structure's order.", "In our tests on five chlorides and bromides, the gap in r²SCAN with a U was up to 1.5 eV too narrow."], "caution": "Some of these results are doubtful; see the notes after them.", "structure": {"cell": {"a": 7.129, "c": 27.056}, "sites": [["Cs", "3a", 0, 0, 0], ["Rb", "6c", 0, 0, 0.2208], ["Mn", "3b", 0, 0, 0.5], ["Mn", "6c", 0, 0, 0.3856], ["Cl", "9e", 0.5, 0, 0], ["Cl", "18h", 0.1626, 0.8374, 0.5564]], "relaxed_in": "r²SCAN+U+rVV10 (U = 1.7 eV on Mn)", "starting_structure": "a calculated one, made by putting other elements into a structure from the Materials Project or the Crystallography Open Database and relaxing it with the learned potential PET-OMat"}, "values": {"magnetic_order": "antiferromagnetic", "kind_of_order_is_decided_in_this_method": true, "net_moment_μB_per_formula_unit": 0.0, "site_moments_μB": {"Mn1": [4.46, -4.46], "Mn2": [4.44, -4.44]}, "list_of_orders": [{"order": "the ground state's order (spins opposed in all of the Mn1–Mn2 pairs at 3.12 Å and all of the Mn2–Mn2 pairs at 5.00 Å)", "energy_meV_per_magnetic_atom": -32}, {"order": "spins opposed in all of the Mn1–Mn2 pairs at 3.12 Å and 2/3 of the Mn2–Mn2 pairs at 5.00 Å", "energy_meV_per_magnetic_atom": -28}, {"order": "spins opposed in half of the Mn1–Mn2 pairs at 3.12 Å and all of the Mn2–Mn2 pairs at 5.00 Å", "energy_meV_per_magnetic_atom": -24}, {"order": "parallel spins", "energy_meV_per_magnetic_atom": 0}]}, "ground_state": {"method": "r²SCAN+U+rVV10", "program": "dft", "energy_above_hull_meV_per_atom": 4}, "notes_on_the_results": {"notes": ["By their coarse meshes of k-points, the list's energies can be several meV off.", "Spins are opposed in all of the Mn1–Mn2 pairs at 3.09 Å. The spins form alternating (001) layers, 2.8 to 3.1 Å apart. The pairs that Cl bridges at over 140° are Mn–Cl–Mn at 4.99 Å (180°), all opposed.", "This is the lowest state found from 11 collinear starts. The list's distances and energies, per Mn, are from rougher runs with fewer k-points, on the structure relaxed from parallel spins. With the two compared states relaxed and with the full k-points, this state lies 33 meV per Mn below parallel spins. The list leaves out further states, from −23 up."]}}